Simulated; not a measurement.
{"formula": "YAu6Sn", "space_group": "C2/m", "property": "Mössbauer parameters", "of": {"nucleus": "197Au"}, "method": {"name": "r²SCAN", "program": "dft", "known_error": "Those of linear gold(I) were 11 to 38% too small, and those of square-planar gold(III) up to 1.9 mm/s off, most of all where the measured one is near zero."}, "notes": ["Spin–orbit coupling is left out, which can move the gradients at and beside Au and Sn. In our tests it moved some heavy elements' by next to nothing, and Bi's in Bi₂Se₃ by over half.", "Where the asymmetry is near 1, the signs and Vzz's axis say little."], "values": {"sites": {"Au1": {"isomer_shift_mm_per_s": null, "quadrupole_splitting_mm_per_s": 0.78, "Vzz_1e21_V_per_m2": 7.24, "asymmetry": 0.25, "Vzz_axis": "towards a neighbouring Au"}, "Au2": {"isomer_shift_mm_per_s": null, "quadrupole_splitting_mm_per_s": -0.46, "Vzz_1e21_V_per_m2": -3.99, "asymmetry": 0.72, "Vzz_axis": "towards a neighbouring Au"}, "Au3": {"isomer_shift_mm_per_s": null, "quadrupole_splitting_mm_per_s": 1.2, "Vzz_1e21_V_per_m2": 10.1, "asymmetry": 0.86, "Vzz_axis": "along b"}}}, "structure": {"cell": {"a": 9.352, "b": 4.458, "c": 8.291, "beta": 116.43}, "sites": [["Y", "2a", 0, 0, 0], ["Au", "4i", 0.2497, 0, 0.383], ["Au", "4i", 0.2581, 0, 0.8676], ["Au", "4i", 0.4871, 0, 0.2437], ["Sn", "2c", 0, 0, 0.5]], "relaxed_in": "r²SCAN", "starting_structure": "a calculated one from the Alexandria database"}, "ground_state": {"method": "r²SCAN", "program": "dft", "energy_above_hull_meV_per_atom": 51, "magnetic_order": "none"}, "notes_on_the_results": {"notes": ["The parameters are for atoms at rest. Velocities are for the γ ray of 77.3 keV. The splitting has the sign of eQVzz, for the ground level's tabulated quadrupole moment Q of +547 mb (Stone, IAEA, INDC(NDS)-0833, 2021). A site's number counts its element's sites in the structure's order.", "At Au1 the isomer shift comes out as +1.24 mm/s.", "At Au2 the isomer shift comes out as +2.24 mm/s.", "At Au3 the isomer shift comes out as +1.58 mm/s.", "By Löwdin's projections in the DFT code, Au1's d orbitals hold 9.72 electrons, and dxy + dx²−y² − (dxz + dyz)/2 − dz² is +0.02, with z along the axis of Vzz; Au2's d orbitals hold 9.68 electrons, and dxy + dx²−y² − (dxz + dyz)/2 − dz² is +0.01, with z along the axis of Vzz; Au3's d orbitals hold 9.70 electrons, and dxy + dx²−y² − (dxz + dyz)/2 − dz² is +0.01, with z along the axis of Vzz. These counts move charge from anions to cations, so they compare only between sites with like neighbours, and to about 0.03 electron. A positive imbalance makes Vzz more positive, but uneven p orbitals, which aren't counted, often outweigh it.", "The isomer shift is against a source in Pt, from the density at the nucleus by a straight line that is fitted to the measured shifts of 12 sites. It misses those by nearly a fifth of their range, so the shift isn't given as a value."]}, "run_times": {"this_property": ["r²SCAN single point with electric field gradients (8 atoms, 2,592 k-points): 73 s on 16 vCPUs (Intel Xeon).", "r²SCAN single point with electric field gradients on a coarser k-mesh as a check (8 atoms, 1,176 k-points): 2.2 min on 4 vCPUs (Intel Xeon).", "r²SCAN single point (8 atoms, 576 k-points): 18 s on 16 vCPUs (AMD EPYC).", "Together these used 33 vCPU-minutes."]}}